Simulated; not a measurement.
{"material": "amorphous SiO₂/largely crystalline HfO₂ with an oxide layer of 75% Dy and 25% Zr", "family": "dipole layers between amorphous silica and largely crystalline hafnia", "design": {"dopant": "Dy", "codopant": "Zr", "share": 25}, "added_cations_1e14_per_cm2": {"Dy": 5.44, "Zr": 1.81}, "method": "Learned potentials made this structure. NEP89 quenched the two films, and PET-MAD relaxed them, and then, with every mass set to 25 u, melted the middle of the stack at 5000 K, held it at 3200 K for 4.5 ps, cooled it to 1400 K in 9 ps and then to 100 K, and relaxed it. r²SCAN in our DFT code at 500 eV (PAW, Γ point, dipole correction) then relaxed it for up to 12 steps, towards 0.12 eV/Å. Atoms tagged 0 stayed where the potentials put them, and those tagged 2 moved as one body. The undoped stacks' and crystalline oxides' values were calculated beforehand in our DFT code, with the same PAW files. A threshold shift is the vacuum step of a blank, which is the same stack with a layer of HfO₂, less this stack's. The learned potential is poor for open 4f shells, so it melted Y in place of Dy, and only the DFT relaxation tells the two apart. There Dy is trivalent, with its 4f electrons held in the core, so their levels are left out of the gap.", "check_against_measurements": "This method missed its check: for six elements, differences between mean shifts were 0.32 V off, where 0.25 was allowed and predicting no change gives 0.44. That supports a large change's direction, and not its size. The other quantities are unchecked. Measured with Dy alone, in other stacks: about −0.25 V from a 1 nm cap, of which an unknown share reached the interface (Van Elshocht et al., Journal of Vacuum Science and Technology B 27, 209, 2009). No measured shift was compared for Zr.", "limits": "There is no silicon channel, gate metal or fixed charge, and the layer was put at the interface by hand. The potentials have no explicit long-range electrostatics. PET-MAD's energies favour large dipoles more than r²SCAN's do, so it probably exaggerates differences between layers. The slab's free faces can set its gap. The melt's height is fixed by an assumed volume for each oxide, which the added thickness mostly repeats.", "note": "This is one small glass. Its step scatters from glass to glass by 0.6 to 1.2 V, depending on the layer, so only the mean of many is a prediction. A state's shares are as our DFT code divides it among the atoms, and another division would give other shares.", "caution": "Some of these results are doubtful; see the notes after them.", "zero_of_the_shifts": "The blank only adds HfO₂ to HfO₂, which should shift nothing, yet its vacuum step lies 0.26 ± 0.05 V from that of the stack with no layer, for an unknown cause. So the zero of these shifts is unsure by about that much, and those from the blank were mostly more negative than the measured ones.", "threshold_shift_of_all_cells_V": {"mean": -0.361, "standard_error": 0.074, "cells": 127, "mean_from_the_stack_with_no_layer": -0.1}, "r2SCAN": {"vacuum_step_hafnia_less_silica_eV": -0.105, "slab_gap_eV": 3.398, "highest_filled_state_shares": {"O": 0.96, "Si": 0.0, "Hf": 0.04, "Dy": 0.0, "Zr": 0.0}, "lowest_empty_state_shares": {"O": 0.53, "Si": 0.45, "Hf": 0.0, "Dy": 0.01, "Zr": 0.0}, "threshold_shift_V": -1.483, "largest_force_left_eV_per_angstrom": 0.123, "dopants": {"Dy": {"effective_coordination_number": 5.16, "oxygen_bond_angstrom": 2.244, "share_of_its_oxygens_on_Si": 0.34, "share_of_its_oxygens_on_Hf": 0.76}, "Zr": {"effective_coordination_number": 4.7, "oxygen_bond_angstrom": 2.035, "share_of_its_oxygens_on_Si": 0.4, "share_of_its_oxygens_on_Hf": 0.6}}, "Si_O_Si_bridges": 39, "oxygens_on_one_Si": 17, "O_O_bonds": 0}, "structure_from_the_learned_potentials": {"cell_angstrom": [10.5, 10.5, 29.0], "elements": "O Si O O Si O O O O O O O Si Si O O Si Si O O Si O O O O O O Si Si O Si Si O Si Si Si O Si O O O Si Si O O O O O Si Si O O Si Si O O O O O O Si O O O O Si O O O O Si O O O O Hf O O Hf O O O O O O O Hf O O O O O O Hf O O O O Hf O O O Hf Hf O O Hf Hf O O O O O O O O Hf O Hf O Hf Hf O Hf O Hf O Hf O Hf Hf O Hf O O Hf O Hf Hf O O Hf O Hf Dy Dy O O O O O O O O Dy O O O O Zr Zr Dy Dy O Dy", "tags": "111010100010011100000100100111111011000101011111000100100001010010110010122222112211112221212122112212111122211111121222122221212111212122211211111111111111111111111", "positions_angstrom": [[9.443, 4.705, 15.199], [3.872, 5.379, 11.896], [2.099, 2.814, 9.648], [10.174, 3.996, 5.288], [5.652, 3.285, 11.409], [6.128, 1.006, 5.766], [4.792, 2.832, 10.041], [4.032, 7.667, 8.39], [0.287, 7.834, 7.604], [8.171, 8.088, 7.954], [8.876, 10.129, 12.763], [9.475, 1.37, 5.68], [5.433, 10.312, 6.66], [3.416, 3.701, 9.507], [9.997, 8.692, 9.92], [0.069, 7.284, 12.013], [9.619, 8.668, 8.354], [2.504, 10.096, 6.922], [2.319, 4.42, 5.667], [2.261, 8.677, 6.12], [0.765, 8.012, 6.06], [7.075, 6.934, 10.109], [1.303, 0.606, 6.549], [10.314, 9.224, 5.449], [7.092, 6.348, 15.65], [5.412, 8.695, 6.343], [7.575, 3.194, 5.59], [7.481, 7.052, 14.226], [3.023, 9.954, 12.007], [4.551, 3.969, 12.43], [6.608, 6.057, 11.398], [0.817, 3.065, 10.668], [10.315, 4.143, 9.873], [4.936, 7.294, 7.085], [3.219, 5.91, 14.647], [9.635, 3.134, 14.757], [6.409, 2.52, 7.892], [6.594, 1.3, 8.954], [6.242, 6.45, 7.532], [2.914, 1.05, 11.994], [8.523, 5.543, 8.512], [0.714, 8.197, 10.891], [10.264, 0.127, 6.333], [7.521, 1.244, 10.134], [0.646, 2.754, 15.33], [2.878, 5.941, 13.033], [0.029, 1.71, 10.924], [6.652, 4.482, 10.925], [9.132, 2.937, 5.997], [0.816, 5.0, 5.92], [6.099, 10.469, 8.143], [3.315, 5.04, 10.429], [6.217, 2.586, 6.267], [9.75, 4.507, 8.386], [1.465, 3.611, 12.085], [9.269, 3.171, 7.601], [0.504, 5.069, 7.518], [4.152, 6.164, 6.209], [0.719, 6.55, 5.356], [3.794, 9.289, 10.699], [3.755, 4.588, 6.44], [6.378, 8.234, 14.089], [2.544, 9.824, 8.514], [3.454, 4.271, 8.003], [1.927, 7.645, 9.962], [7.463, 6.754, 8.525], [6.389, 2.222, 12.344], [7.394, 6.155, 12.816], [3.888, 0.28, 6.52], [4.923, 3.544, 5.941], [3.128, 8.583, 9.392], [9.679, 10.195, 7.796], [9.949, 3.904, 17.694], [2.555, 2.516, 21.692], [10.329, 2.507, 21.886], [3.959, 7.757, 22.182], [2.587, 0.758, 23.643], [7.839, 0.759, 23.643], [6.246, 2.171, 19.764], [3.401, 2.088, 14.656], [10.323, 6.004, 21.891], [7.833, 4.258, 23.657], [4.831, 2.639, 18.472], [9.318, 7.849, 20.009], [7.634, 2.867, 18.648], [3.823, 4.258, 20.089], [9.206, 4.254, 22.182], [2.583, 4.256, 23.652], [0.148, 0.752, 23.701], [3.694, 7.753, 20.009], [2.546, 6.001, 21.695], [1.125, 1.812, 18.904], [7.796, 6.002, 21.696], [9.798, 6.022, 19.264], [7.806, 2.518, 21.696], [10.33, 9.502, 21.883], [8.381, 2.268, 15.358], [3.901, 0.865, 20.051], [1.297, 2.506, 23.274], [7.836, 7.755, 23.647], [6.432, 8.176, 19.398], [5.394, 7.762, 23.712], [1.136, 4.697, 17.072], [8.113, 0.314, 16.267], [9.682, 10.02, 15.506], [9.435, 1.123, 17.523], [3.959, 4.258, 22.181], [6.548, 2.51, 23.279], [5.076, 9.506, 21.89], [1.224, 5.186, 19.279], [6.045, 3.351, 16.202], [8.204, 6.118, 18.126], [2.122, 9.512, 17.092], [2.922, 6.08, 17.496], [9.005, 7.541, 14.218], [0.144, 7.755, 23.707], [3.022, 5.976, 19.533], [5.399, 0.758, 23.704], [9.211, 7.753, 22.179], [5.392, 4.258, 23.71], [8.048, 9.434, 19.54], [3.965, 0.76, 22.178], [2.584, 7.755, 23.649], [6.543, 6.007, 23.282], [5.08, 2.511, 21.889], [2.901, 2.483, 19.46], [5.072, 6.01, 21.896], [6.636, 7.312, 17.572], [2.554, 9.505, 21.694], [1.834, 7.696, 16.455], [1.917, 2.053, 13.417], [9.055, 0.689, 20.091], [1.296, 9.502, 23.274], [6.151, 0.32, 15.327], [7.806, 9.505, 21.694], [9.68, 2.405, 19.163], [0.142, 4.254, 23.708], [9.216, 0.754, 22.176], [6.546, 9.507, 23.276], [5.548, 5.647, 17.976], [2.652, 3.442, 17.538], [1.292, 6.002, 23.278], [0.354, 6.649, 17.421], [4.527, 4.255, 17.073], [0.074, 6.001, 13.724], [4.618, 9.454, 19.067], [4.278, 4.827, 15.111], [0.969, 7.846, 14.701], [9.594, 3.087, 13.174], [1.43, 9.366, 11.859], [3.561, 7.398, 15.194], [5.062, 6.46, 11.713], [5.132, 8.652, 16.994], [7.897, 9.18, 17.497], [8.678, 1.53, 11.956], [1.736, 5.453, 15.226], [3.795, 9.533, 13.364], [9.358, 4.238, 20.136], [6.446, 0.301, 19.37], [4.937, 9.137, 14.963], [10.337, 9.292, 13.668], [0.867, 0.736, 16.474], [5.478, 2.301, 14.439], [1.094, 0.387, 14.13], [7.88, 4.356, 16.829]]}, "structure_after_r2SCAN": {"cell_angstrom": [10.5, 10.5, 29.0], "elements": "O Si O O Si O O O O O O O Si Si O O Si Si O O Si O O O O O O Si Si O Si Si O Si Si Si O Si O O O Si Si O O O O O Si Si O O Si Si O O O O O O Si O O O O Si O O O O Si O O O O Hf O O Hf O O O O O O O Hf O O O O O O Hf O O O O Hf O O O Hf Hf O O Hf Hf O O O O O O O O Hf O Hf O Hf Hf O Hf O Hf O Hf O Hf Hf O Hf O O Hf O Hf Hf O O Hf O Hf Dy Dy O O O O O O O O Dy O O O O Zr Zr Dy Dy O Dy", "tags": "111010100010011100000100100111111011000101011111000100100001010010110010122222112211112221212122112212111122211111121222122221212111212122211211111111111111111111111", "positions_angstrom": [[9.02, 4.561, 15.029], [3.743, 5.305, 11.869], [2.015, 2.739, 9.526], [10.174, 3.996, 5.288], [5.573, 3.244, 11.372], [6.128, 1.006, 5.766], [4.705, 2.759, 10.023], [4.032, 7.667, 8.39], [0.287, 7.834, 7.604], [8.171, 8.088, 7.954], [8.763, 10.048, 12.658], [9.475, 1.37, 5.68], [5.433, 10.312, 6.66], [3.339, 3.634, 9.472], [9.944, 8.644, 9.922], [-0.016, 7.01, 11.877], [9.619, 8.668, 8.354], [2.504, 10.096, 6.922], [2.319, 4.42, 5.667], [2.261, 8.677, 6.12], [0.765, 8.012, 6.06], [7.004, 6.912, 10.087], [1.303, 0.606, 6.549], [10.314, 9.224, 5.449], [6.777, 6.348, 15.529], [5.412, 8.695, 6.343], [7.575, 3.194, 5.59], [7.232, 7.039, 14.129], [2.81, 9.884, 11.993], [4.477, 3.92, 12.402], [6.477, 6.016, 11.334], [0.762, 3.004, 10.584], [10.278, 4.13, 9.861], [4.936, 7.294, 7.085], [2.941, 5.783, 14.605], [9.417, 2.994, 14.815], [6.409, 2.52, 7.892], [6.594, 1.3, 8.954], [6.242, 6.45, 7.532], [2.645, 0.972, 11.965], [8.523, 5.543, 8.512], [0.624, 8.057, 10.884], [10.264, 0.127, 6.333], [7.509, 1.277, 10.143], [0.27, 2.733, 15.717], [2.73, 5.864, 12.98], [-0.085, 1.694, 10.906], [6.553, 4.441, 10.858], [9.132, 2.937, 5.997], [0.816, 5.0, 5.92], [6.099, 10.469, 8.143], [3.214, 4.958, 10.396], [6.217, 2.586, 6.267], [9.75, 4.507, 8.386], [1.451, 3.562, 11.951], [9.269, 3.171, 7.601], [0.504, 5.069, 7.518], [4.152, 6.164, 6.209], [0.719, 6.55, 5.356], [3.667, 9.248, 10.731], [3.755, 4.588, 6.44], [6.15, 8.218, 13.908], [2.544, 9.824, 8.514], [3.454, 4.271, 8.003], [1.864, 7.604, 9.924], [7.463, 6.754, 8.525], [6.302, 2.188, 12.321], [7.248, 6.086, 12.758], [3.888, 0.28, 6.52], [4.923, 3.544, 5.941], [3.071, 8.547, 9.385], [9.679, 10.195, 7.796], [9.459, 3.965, 17.67], [2.018, 2.419, 21.615], [9.792, 2.411, 21.809], [3.422, 7.66, 22.105], [2.05, 0.662, 23.566], [7.302, 0.663, 23.566], [5.892, 2.064, 19.728], [3.035, 2.145, 14.56], [9.786, 5.907, 21.814], [7.296, 4.162, 23.58], [4.432, 2.521, 18.49], [8.834, 7.74, 19.93], [7.192, 2.786, 18.537], [3.378, 4.174, 20.015], [8.669, 4.158, 22.105], [2.046, 4.159, 23.575], [-0.389, 0.656, 23.624], [3.203, 7.655, 19.931], [2.009, 5.905, 21.618], [0.65, 1.758, 18.792], [7.259, 5.905, 21.619], [9.384, 5.904, 19.161], [7.268, 2.421, 21.619], [9.792, 9.406, 21.806], [8.106, 2.061, 15.062], [3.324, 0.716, 19.964], [0.759, 2.41, 23.197], [7.298, 7.658, 23.57], [5.961, 8.066, 19.298], [4.857, 7.665, 23.635], [0.766, 4.508, 17.017], [7.745, 0.234, 16.177], [9.369, 9.903, 15.546], [8.973, 1.118, 17.434], [3.422, 4.162, 22.104], [6.01, 2.413, 23.202], [4.538, 9.41, 21.813], [0.788, 4.966, 19.21], [5.702, 3.122, 16.133], [7.846, 6.115, 17.988], [1.816, 9.372, 17.153], [2.61, 5.909, 17.475], [8.764, 7.52, 14.158], [-0.393, 7.659, 23.63], [2.524, 5.864, 19.509], [4.862, 0.662, 23.627], [8.674, 7.656, 22.102], [4.855, 4.162, 23.634], [7.562, 9.333, 19.48], [3.428, 0.664, 22.101], [2.046, 7.658, 23.572], [6.006, 5.911, 23.205], [4.543, 2.414, 21.812], [2.454, 2.388, 19.399], [4.535, 5.913, 21.818], [6.238, 7.234, 17.496], [2.016, 9.409, 21.616], [1.569, 7.563, 16.464], [1.572, 2.001, 13.316], [8.527, 0.64, 19.999], [0.758, 9.406, 23.197], [5.807, 0.231, 15.223], [7.268, 9.409, 21.618], [9.21, 2.361, 19.084], [-0.396, 4.157, 23.631], [8.679, 0.658, 22.1], [6.008, 9.41, 23.199], [5.354, 5.434, 17.742], [2.294, 3.288, 17.476], [0.754, 5.906, 23.201], [0.061, 6.544, 17.376], [4.188, 4.055, 17.02], [-0.221, 5.959, 13.713], [4.111, 9.354, 18.968], [4.002, 4.711, 15.079], [0.712, 7.75, 14.689], [9.919, 2.784, 13.31], [1.26, 9.224, 11.896], [3.27, 7.271, 15.164], [4.926, 6.398, 11.641], [4.749, 8.574, 16.909], [7.483, 9.124, 17.43], [8.586, 1.498, 12.032], [1.441, 5.316, 15.155], [3.516, 9.502, 13.385], [8.841, 4.167, 20.066], [5.942, 0.188, 19.316], [4.684, 9.01, 14.893], [10.128, 9.267, 13.754], [0.501, 0.63, 16.578], [5.119, 2.208, 14.318], [0.809, 0.364, 14.238], [7.441, 4.351, 16.73]]}, "notes_on_the_results": {"known_limit": "Where our DFT code holds a lanthanide's 4f shell in the core, it uses pslibrary's PAW files with an added f projector. That projector was set by agreement with VASP, so a repeat in VASP isn't wholly independent. "}, "run_times": ["melt and quench of 2 cells with the learned potential PET-MAD, 64 runs (165 atoms): 3,005 to 5,240 s each on 4 vCPUs (AMD EPYC).", "r²SCAN relaxation in our DFT code, 128 runs (165 atoms): 149 to 958 s each on 16 vCPUs (AMD EPYC, Intel Xeon).", "HSE06 single point in our DFT code, 4 runs (165 atoms): 611 to 1,019 s each on 16 vCPUs (AMD EPYC, Intel Xeon)."]}